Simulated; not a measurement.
{"formula": "Ag2OF2", "space_group": "C2/m", "property": "magnetocrystalline anisotropy and orbital moments", "method": {"name": "r²SCAN with spin–orbit coupling, by second variation with a local stand-in for r²SCAN's exchange–correlation kernel in the spins' response", "program": "dft", "known_error": "Our tests hardly cover such a crystal, and so don't give its error."}, "notes": ["Orbital moments are means over a site's atoms, within atomic spheres, in second variation, and positive where parallel to the atom's spin.", "The finest k-mesh has 384 points, with 171 empty bands and a smearing of 0.05 eV.", "The anisotropy is for 0 K, and includes the dipolar energy. We haven't tested the orbital moments against measurements.", "An element's sites are numbered as they come in the structure.", "The remaining notes are on the crystal's structure and ground state.", "Where the moments lie on non-metals, the gap in r²SCAN can be far narrower than a hybrid functional's.", "r²SCAN can choose the wrong magnetic order, or give one to a crystal that really has none."], "caution": "Some of these results are doubtful; see the notes after them.", "values": {"anisotropy_constant_MJ_per_m3": 0.11, "anisotropy_energy_meV_per_magnetic_atom": 0.051, "easy_axis": "a", "hard_axis": "[0.14 0.01 1]", "direction_is_clear_of_the_known_error": null, "orbital_moments_μB": {"spins along a": {"Ag2": 0.003, "Ag1": 0.003}, "spins along b": {"Ag2": 0.009, "Ag1": 0.032}}}, "structure": {"cell": {"a": 14.534, "b": 3.359, "c": 6.675, "beta": 107.65}, "sites": [["Ag", "4i", 0.1457, 0, 0.3418], ["Ag", "4i", 0.1722, 0, 0.864], ["O", "4i", 0.0021, 0, 0.5951], ["F", "4i", 0.3143, 0, 0.3796], ["F", "4i", 0.3621, 0, 0.9173]], "relaxed_in": "r²SCAN", "starting_structure": "a calculated one from the Alexandria database"}, "ground_state": {"method": "r²SCAN", "program": "dft", "energy_above_hull_meV_per_atom": 63, "magnetic_order": "antiferromagnetic"}, "notes_on_the_results": {"notes": ["In the calculated order, spins are parallel out to 1.25 Å, and opposed in all of the O–O pairs at 3.36 Å and in all at 3.58 Å. The real crystal's pattern can be another.", "These values may be far off, even in sign, since it is an insulator in which O's moment isn't that of a d shell.", "Spin–orbit coupling is added to the collinear state by second variation. In r²SCAN the spin moments within atomic spheres are Ag2 ±0.03, Ag1 ±0.13, O ±0.49 μB. Without spin–orbit coupling, and on a rough k-mesh, the gap is about 0.5 eV.", "The easiest direction comes out as a. Spins along b cost 0.051 meV per magnetic atom more, and along [0.14 0.01 1], the hardest, 0.395. The barrier between the first two is K = 0.105 MJ/m³. In our tests on insulators semilocal functionals have missed by as much as this K, so which direction is easiest is in some doubt.", "In meV per magnetic atom, the energy along b less that along a is made of +0.046 from spin–orbit coupling in second variation and +0.005 from the dipolar fields of every atom's moment, an anion's too (without a sample's shape). Half the change in each element's spin–orbit energy is Ag +0.049, O +0.000, F −0.001. That splits what two elements cause together equally between them, and would add up to the first part if second order were exact.", "The remaining notes are on the crystal's structure and ground state.", "The crystal's relaxation began in space group P-1 with 10 atoms in the primitive cell, and ended within 0.03 Å of the higher symmetry of space group C2/m."]}, "run_times": {"this_property": ["r²SCAN single point with force-theorem magnetic anisotropy, 2 runs (20 atoms, 48 k-points, spin-polarised): 69 s and 18 min (384-point k-mesh for the non-self-consistent bands) on 16 vCPUs (AMD EPYC).", "pymatgen, Ewald sums of magnetic dipoles: 3 s on 4 vCPUs (Intel Xeon).", "Together these used 5.2 vCPU-hours."]}}